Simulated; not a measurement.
{"formula": "Ru2HfAl", "space_group": "P4/mmm", "property": "Mössbauer parameters", "of": {"nucleus": "99Ru"}, "method": {"name": "r²SCAN", "program": "dft", "known_error": "In our tests its isomer shifts missed 11 measured ones by 0.06 mm/s on average, of a range of 1.9."}, "notes": ["The parameters are for atoms at rest. Velocities are for the γ ray of 89.4 keV. The coupling is eQVzz, for the excited level's tabulated quadrupole moment Q of +231 mb (Stone, IAEA, INDC(NDS)-0833, 2021).", "The isomer shift is against Ru metal, from the density at the nucleus by a straight line that is fitted to the measured shifts of 11 sites. Four of those are complex ions, which we calculated in salts of our own choice. We haven't compared this nucleus's calculated couplings with measured ones.", "Spin–orbit coupling is left out, which can move the gradients at and beside Hf. In our tests it moved some heavy elements' by next to nothing, and Bi's in Bi₂Se₃ by over half."], "structure": {"cell": {"a": 3.14, "c": 6.133}, "sites": [["Ru", "2g", 0, 0, 0.2648], ["Hf", "1c", 0.5, 0.5, 0], ["Al", "1d", 0.5, 0.5, 0.5]], "relaxed_in": "r²SCAN", "starting_structure": "a calculated one from the Open Quantum Materials Database"}, "values": {"sites": {"Ru": {"isomer_shift_mm_per_s": -0.29, "quadrupole_coupling_mm_per_s": -0.17, "Vzz_1e21_V_per_m2": -2.14, "asymmetry": 0, "Vzz_axis": "along c (towards a neighbouring Ru)"}}}, "ground_state": {"method": "r²SCAN", "program": "dft", "energy_above_hull_meV_per_atom": 13, "magnetic_order": "none"}, "notes_on_the_results": {"notes": ["By Löwdin's projections, Ru's d orbitals hold 7.52 electrons, and dxy + dx²−y² − (dxz + dyz)/2 − dz² is −0.05, with z along the axis of Vzz. These counts move charge from anions to cations, so they compare only between sites with like neighbours, and to about 0.03 electron. A positive imbalance makes Vzz more positive, but uneven p orbitals, which aren't counted, often outweigh it."]}, "run_times": {"this_property": ["r²SCAN single point with electric field gradients (4 atoms, 16,250 k-points): 11 s on 16 vCPUs (AMD EPYC).", "r²SCAN single point with electric field gradients (4 atoms, 6,498 k-points): 35 s on 4 vCPUs (Intel Xeon).", "r²SCAN single point (4 atoms, 3,388 k-points): 18 s on 4 vCPUs (Intel Xeon).", "Together these used 6.5 vCPU-minutes."]}}